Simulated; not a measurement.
{"formula": "CsZn4(BO3)3", "space_group": "P2/c", "property": "elastic stiffness", "method": {"name": "r²SCAN, from the stresses under strains of about 1% with the atoms relaxed, at 0 K", "program": "dft", "known_error": "In our tests of r²SCAN on semiconductors and insulators without moments, the bulk modulus was typically 6% from the measured one (167 crystals), and the shear modulus 4%, mostly too high (57)."}, "notes": ["The constants are the independent ones, in Voigt's notation, with x along a and y in the plane of a and b.", "The first three moduli are a polycrystal's, as Hill's means of Reuss's and Voigt's bounds, and they give the sound speeds and the Debye temperature. The hydrostatic bulk modulus is a single crystal's, in the limit of zero pressure. The minimum conductivity is Cahill's estimate of what vibrations alone would carry in the same solid fully disordered, at high temperature, and isn't the crystal's.", "An elastically stable crystal can still have unstable vibrations.", "The remaining notes are on the crystal's structure and ground state.", "The gap in r²SCAN is typically 20 to 30% too narrow, by our tests."], "values": {"bulk_modulus_GPa": 71.6, "shear_modulus_GPa": 27.1, "young_modulus_GPa": 72.2, "poisson_ratio": 0.33, "elastically_stable": true, "elastic_constants_GPa": {"C11": 88.7, "C12": 51.4, "C13": 68.0, "C22": 170, "C23": 63.8, "C33": 104, "C44": 36.9, "C55": 32.4, "C66": 24.4, "C15": 22.3, "C25": 8.0, "C35": 26.6, "C46": 8.1}, "density_g_per_cm3": 4.26, "hydrostatic_bulk_modulus_GPa": 62.1, "bulk_modulus_bounds_GPa": [62.1, 81.0], "shear_modulus_bounds_GPa": [23.5, 30.7], "universal_anisotropy_index": 1.8, "bulk_over_shear_modulus": 2.64, "young_moduli_along_x_y_z_GPa": [42.3, 125, 43.7], "linear_compressibilities_along_x_y_z_per_TPa": [8.72, 1.61, 5.77], "longitudinal_sound_speed_km_per_s": 5.03, "transverse_sound_speed_km_per_s": 2.52, "mean_sound_speed_km_per_s": 2.83, "debye_temperature_K": 357, "minimum_lattice_thermal_conductivity_W_per_m_K": 1.0}, "structure": {"cell": {"a": 6.859, "b": 5.015, "c": 12.951, "beta": 92.51}, "sites": [["Cs", "2e", 0, 0.24, 0.25], ["Zn", "4g", 0.212, 0.3333, 0.5609], ["Zn", "4g", 0.4867, 0.1468, 0.1263], ["B", "2f", 0.5, 0.6517, 0.25], ["B", "4g", 0.193, 0.1534, 0.958], ["O", "2f", 0.5, 0.3753, 0.25], ["O", "4g", 0.044, 0.2482, 0.8981], ["O", "4g", 0.271, 0.1017, 0.4426], ["O", "4g", 0.2769, 0.2981, 0.04], ["O", "4g", 0.4055, 0.2107, 0.6707]], "relaxed_in": "r²SCAN", "starting_structure": "a calculated one from the Materials Project"}, "ground_state": {"method": "r²SCAN", "program": "dft", "energy_above_hull_meV_per_atom": 2, "magnetic_order": "none"}, "run_times": {"this_property": ["r²SCAN relaxation in a fixed cell for the elastic constants, 9 runs (34 atoms, 48 k-points): from 15 s (2 steps) to 46 s (6 steps) on 16 vCPUs, summing to 4.0 min."]}}